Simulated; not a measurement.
{"formula": "Rb2SeBr2Cl4", "space_group": "I4/mmm", "property": "relaxed structure and formation energy", "method": {"name": "r²SCAN+rVV10", "program": "dft"}, "notes": ["A learned potential took the relaxation's first steps, and DFT finished it. No distortion of lower symmetry was looked for, except any that an order of spins or orbitals brings, so the crystal may be unstable against one.", "The hull is built from a list of measured and predicted phases of these elements, in the same method. Most of those were relaxed by a learned potential and then loosely by DFT, which in a few left the potential's cell as it was.", "The formation energy is relative to bcc Rb, trigonal Se, solid Br₂ and Cl₂ molecules.", "Our list of phases has no other structure of this formula, so none was compared.", "The gap of a halide in r²SCAN+rVV10 is typically 25 to 35% too narrow, by our tests."], "values": {"formation_energy_eV_per_atom": -1.286, "energy_above_hull_meV_per_atom": 4, "cohesive_energy_eV_per_atom": 2.68, "band_gap_eV": 2.1, "gap_is_direct": false, "least_direct_gap_eV": 2.54, "density_g_per_cm3": 3.54, "volume_Å3_per_atom": 28.75, "magnetic_order": "none", "dimensions_of_bonding": 3, "is_polar": false, "nearest_neighbours_Å": {"Se–Cl": 2.42, "Se–Br": 2.57, "Rb–Cl": 3.57}, "neighbours": {"Rb": "8 Cl at 3.57 Å and 4 Br at 3.59 Å [RbCl₈Br₄ cuboctahedron]", "Se": "4 Cl at 2.42 Å and 2 Br at 2.57 Å [SeCl₄Br₂ octahedron]", "Br": "1 Se at 2.57 Å and 4 Rb at 3.59 Å", "Cl": "1 Se at 2.42 Å and 4 Rb at 3.57 Å"}, "lowest_mixture_of_other_formulas": [{"formula": "Rb2SeCl6", "space_group": "Fm-3m", "share_of_atoms": 0.667, "formation_energy_eV_per_atom": -1.407, "structure_is_from": "the Materials Project"}, {"formula": "Rb2SeBr6", "space_group": "Fm-3m", "share_of_atoms": 0.333, "formation_energy_eV_per_atom": -1.057, "structure_is_by_analogy": true}], "energy_above_that_mixture_meV_per_atom": 4}, "structure": {"cell": {"a": 7.175, "c": 10.055}, "sites": [["Rb", "4d", 0, 0.5, 0.25], ["Se", "2a", 0, 0, 0], ["Br", "4e", 0, 0, 0.2558], ["Cl", "8h", 0.2381, 0.2381, 0]], "relaxed_in": "r²SCAN+rVV10", "before_relaxation": {"source": "a calculated one from the Alexandria database", "space_group": "I4/mmm", "cell": {"a": 7.485, "c": 10.378}, "sites": [["Rb", "4d", 0, 0.5, 0.25], ["Se", "2a", 0, 0, 0], ["Br", "4e", 0, 0, 0.2506], ["Cl", "8h", 0.2301, 0.2301, 0]]}}, "notes_on_the_results": {"notes": ["The relaxed crystal is itself among the listed phases, one from Alexandria.", "No moments survive from a start with parallel spins.", "The band gap is indirect, from the zone-boundary point k = (0, 0, 1) to the zone-boundary point k = (0.5, 0, 0.5). The least direct gap lies at the zone-boundary point k = (0.5, 0, 0.5). Here k is in the reciprocal axes of the conventional cell."], "on_the_method": {"known_error": "On compounds with a large volume per atom in our tests, it missed measured formation enthalpies by 0.06 eV per atom and volumes by 1.7% on average. Its competing phases and elements may have used any of our builds. Put on one zero, their energies agreed within 0.13 meV per atom in nine of ten, but about one magnetic run in fifty ended in another state."}}, "run_times": {"relaxation_and_ground_state": ["The learned potential PET-MAD, first guess at the structure, which DFT may not use (9 atoms): 10 s on 4 vCPUs (Intel Xeon).", "r²SCAN+rVV10 single point, 2 runs (9 atoms): 8 s (144 k-points) and 12 s (75 k-points, spin-polarised) on 4 vCPUs (AMD EPYC).", "r²SCAN+rVV10 relaxation (9 atoms, 75 k-points, 5 steps): 13 s on 4 vCPUs (AMD EPYC).", "r²SCAN+rVV10 single point with band energies, 2 runs (9 atoms, 75 k-points): 8 s (bands at 18 k-points) and 11 s (bands at 38 k-points) on 4 vCPUs (AMD EPYC).", "Together these used 4.1 vCPU-minutes."]}}